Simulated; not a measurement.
{"formula": "LuScO3", "space_group": "P6_3/mmc", "property": "large polarons", "method": {"name": "r²SCAN, by Fröhlich's model and Feynman's solution of it, from the band masses, the Born charges and the vibrations at Γ", "program": "dft", "known_error": "In our tests on six simple semiconductors and halides, the electrons' coupling lay within 20% of the value that follows from measurements in five (listed by Devreese, arXiv:cond-mat/0004497) and was half of it in CuCl (whose measured phonon we took from memory), and holes, edges of d or f bands and compounds of Pb, Bi or Po weren't tested."}, "notes": ["r²SCAN puts lutetium's filled 4f level too high, which may make the holes too heavy. In our tests on 66 wide-gap oxides of Lu, their conductivity mass in r²SCAN was typically 1.5 times that on HSE06's bands, and in 20 it was over twice that.", "Masses are in electron masses, at the polar phonons' energy from each band edge, and α is the Fröhlich coupling. The model leaves out short-range forces, which can trap a carrier whatever its α.", "The remaining notes are on the crystal's structure and ground state.", "The gap in r²SCAN is typically 20 to 30% too narrow, by our tests."], "caution": "The crystal's structure or ground state is in some doubt; see the notes after the results.", "structure": {"cell": {"a": 3.508, "c": 12.288}, "sites": [["Lu", "2a", 0, 0, 0], ["Sc", "2c", "1/3", "2/3", 0.25], ["O", "2b", 0, 0, 0.25], ["O", "4f", "1/3", "2/3", 0.0816]], "relaxed_in": "r²SCAN", "starting_structure": "a calculated one from the Alexandria database"}, "values": {"electron_frohlich_coupling": null, "electron_polaron_binding_meV": null, "electron_polaron_mass_m_e": null, "hole_frohlich_coupling": 3.25, "hole_polaron_binding_meV": 225, "hole_polaron_mass_m_e": 3.0, "mean_longitudinal_polar_phonon_meV": 66}, "ground_state": {"method": "r²SCAN", "program": "dft", "energy_above_hull_meV_per_atom": 59, "magnetic_order": "none"}, "notes_on_the_results": {"notes": ["ε∞ is 4.01 and ε₀ is 21.8, and 1/ε∞ − 1/ε₀, as a mean over directions, is 0.199. The longitudinal polar modes that screen most lie between 23 and 86 meV. One mean stands for them only roughly.", "Electrons, at K: the conductivity mass is 0.83, and α uses ⟨√m⟩² = 1.3, over 2 bands. Summed over the polar modes, α is 3.55, and with a mean phonon of 65 meV the length √(ħ/2mω) is 6.6 Å. The polaron is bound by 242 meV, and its mass is 2.8. With the band's anisotropy, the coupling is taken to add to the polaron's mass as α = 4.70 would in a round band. The bands' mixing, which is left out, would make the polaron heavier. By direction and band, the masses run from about 0.52 to 87 or more, so one mass stands for them only roughly. None of these numbers for the electrons counts as a value, since in some directions their band turns back short of the energy at which its mass is fitted, which can make the conductivity mass several times too light.", "Holes, at Γ: the conductivity mass is 1.1, and α uses ⟨√m⟩² = 1.3. Summed over the polar modes, α is 3.25, and with a mean phonon of 66 meV the length √(ħ/2mω) is 6.7 Å. The polaron is bound by 225 meV, and its mass is 3.0. With the band's anisotropy, the coupling is taken to add to the polaron's mass as α = 4.14 would in a round band. By direction and band, the masses run from about 0.50 to 2.0 or more, so one mass stands for them only roughly. Another valley at K, 0.06 eV further from the gap, is left out.", "The remaining notes are on the crystal's structure and ground state.", "Another structure of this formula, one from the Materials Project in space group Pnma, lies 16 meV per atom below the crystal."]}, "run_times": {"this_property": ["r²SCAN DFPT Γ-point phonons, permittivity and Born charges with their ground state (10 atoms, 98 k-points, further k-points of its own for the field's response): 20 s on 16 vCPUs (AMD EPYC).", "r²SCAN single point with band energies, 5 runs (10 atoms, 98 k-points): from 5 s (bands at 1 k-point) to 12 s (bands at 57 k-points) on 4 vCPUs (AMD EPYC), summing to 40 s.", "Together these used 8.0 vCPU-minutes."]}}